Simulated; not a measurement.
{"formula": "V2Rh3Ir3", "space_group": "Amm2", "property": "relaxed structure and formation energy", "method": {"name": "r²SCAN", "program": "dft", "known_error": "On alloys and other crystals with few anions or none in our tests, it missed measured formation enthalpies by 0.05 eV per atom and volumes by 1.5% on average. Its competing phases and elements may have used any of our builds. Put on one zero, their energies agreed within 0.13 meV per atom in nine of ten, but about one magnetic run in fifty ended in another state."}, "notes": ["A learned potential took the relaxation's first steps, and DFT finished it. No distortion of lower symmetry was looked for, except any that an order of spins or orbitals brings, so the crystal may be unstable against one.", "The values with spin–orbit coupling rest on a further run, with no atom moved. All the others leave it out.", "The hull is built from a list of measured and predicted phases of these elements, in the same method. Most of those were relaxed by a learned potential and then loosely by DFT, which in a few left the potential's cell as it was.", "In our tests the cohesive energies of 22 transition metals missed by 0.4 eV per atom on average, and a compound carries its elements' errors in proportion.", "The states at the Fermi level are averaged over about 0.1 eV.", "A label such as V1 counts that element's sites, in the structure's order.", "The formation energy is relative to bcc V, fcc Rh and fcc Ir.", "Our list of phases has no other structure of this formula, so none was compared."], "values": {"formation_energy_eV_per_atom": -0.5, "energy_above_hull_meV_per_atom": 0, "cohesive_energy_eV_per_atom": 6.38, "band_gap_eV": 0.0, "states_at_fermi_level_per_eV_per_atom": 0.45, "unenhanced_sommerfeld_coefficient_mJ_per_K2_per_mol_of_atoms": 1.06, "density_g_per_cm3": 15.07, "volume_Å3_per_atom": 13.59, "magnetic_order": "none", "formation_energy_with_spin_orbit_eV_per_atom": -0.5, "band_gap_with_spin_orbit_eV": 0.0, "states_at_fermi_level_with_spin_orbit_per_eV_per_atom": 0.46, "dimensions_of_bonding": 3, "is_polar": true, "nearest_neighbours_Å": {"V–Ir": 2.65, "V–Rh": 2.65}, "neighbours": {"V1": "6 Rh (4 at 2.65 and 2 at 2.70 Å) and 6 Ir (2 at 2.65, 2 at 2.69 and 2 at 2.71 Å) [anticuboctahedron]", "V2": "6 Ir (4 at 2.65 and 2 at 2.70 Å) and 6 Rh (2 at 2.66, 2 at 2.69 and 2 at 2.71 Å) [anticuboctahedron]", "Rh1": "4 V (2 at 2.66 and 2 at 2.70 Å), 4 Rh at 2.66 Å and 4 Ir (2 at 2.70 and 2 at 2.71 Å) [anticuboctahedron]", "Rh2": "4 V (2 at 2.65, 1 at 2.69 and 1 at 2.71 Å), 4 Rh (2 at 2.66, 1 at 2.69 and 1 at 2.71 Å) and 4 Ir (2 at 2.66, 1 at 2.68 and 1 at 2.72 Å) [anticuboctahedron]", "Ir1": "4 V (2 at 2.65 and 2 at 2.70 Å), 4 Ir at 2.67 Å and 4 Rh (2 at 2.68 and 2 at 2.72 Å) [anticuboctahedron]", "Ir2": "4 V (2 at 2.65, 1 at 2.69 and 1 at 2.71 Å), 4 Rh (2 at 2.66, 1 at 2.70 and 1 at 2.71 Å) and 4 Ir (2 at 2.67, 1 at 2.68 and 1 at 2.72 Å) [anticuboctahedron]"}, "shortest_distances_of_other_pairs_Å": {"V–V": 3.79}, "lowest_mixture_of_other_formulas": [{"formula": "VIr3", "space_group": "P6_3/mmc", "share_of_atoms": 0.5, "formation_energy_eV_per_atom": -0.554, "structure_is_from": "the Materials Project"}, {"formula": "VRh3", "space_group": "P6_3/mmc", "share_of_atoms": 0.5, "formation_energy_eV_per_atom": -0.424, "structure_is_from": "the Materials Project"}], "energy_above_that_mixture_meV_per_atom": -11}, "structure": {"cell": {"a": 4.304, "b": 5.401, "c": 9.356}, "sites": [["V", "2a", 0, 0, 0], ["V", "2b", 0.5, 0, 0.3335], ["Rh", "2a", 0, 0, 0.4997], ["Rh", "4e", 0.5, 0.2494, 0.0821], ["Ir", "2b", 0.5, 0, 0.8342], ["Ir", "4d", 0, 0.2483, 0.2497]], "relaxed_in": "r²SCAN", "before_relaxation": {"source": "a calculated one from the Open Quantum Materials Database", "space_group": "Amm2", "cell": {"a": 4.332, "b": 5.431, "c": 9.407}, "sites": [["V", "2a", 0, 0, 0], ["V", "2b", 0.5, 0, 0.3333], ["Rh", "2a", 0, 0, 0.4991], ["Rh", "4e", 0.5, 0.2484, 0.0826], ["Ir", "2b", 0.5, 0, 0.8345], ["Ir", "4d", 0, 0.2482, 0.2504]]}}, "notes_on_the_results": {"notes": ["The VIr₃ in the mixture lies 19 meV per atom below a measured form, which is in space group Pm-3m (COD 1538096).", "The VRh₃ in the mixture lies 9 meV per atom below a measured form, which is in space group Pm-3m (COD 1523066).", "No lower state came from starting with parallel spins."]}, "run_times": {"relaxation_and_ground_state": ["The learned potential PET-OMat, first guess at the structure, which DFT may not use (8 atoms): 12 s on 4 vCPUs (AMD EPYC).", "r²SCAN single point, 5 runs (8 atoms): from 12 s (300 k-points, light settings) to 29 s (864 k-points) on 4 vCPUs (AMD EPYC), summing to 95 s.", "r²SCAN relaxation, 2 runs (8 atoms): 12 s (360 k-points, 5 steps) and 17 s (864 k-points, 4 steps) on 16 vCPUs (AMD EPYC).", "r²SCAN single point with band energies (8 atoms, 420 k-points, bands at 317 k-points): 16 s on 16 vCPUs (AMD EPYC).", "r²SCAN single point with density of states (8 atoms, 189 k-points, 1,512-point k-mesh for the density of states): 28 s on 4 vCPUs (AMD EPYC).", "r²SCAN+SOC single point with density of states (8 atoms, 189 k-points, 1,512-point k-mesh for the density of states): 39 s on 16 vCPUs (AMD EPYC).", "Together these used 31 vCPU-minutes."]}}